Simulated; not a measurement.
{"formula": "Lu5Sn3", "space_group": "P6_3/mcm", "property": "relaxed structure and ground state", "method": {"name": "revPBE", "program": "dft", "in_general": "The crystal is relaxed with density functional theory in a plane-wave PAW code, using revPBE, a GGA functional, with spin. DFT starts from a learned potential's guess (PET-MAD or PET-OMat) where that lies near the starting structure, and from the starting structure too where the guess goes far. A few collinear magnetic orders are tried wherever a moment survives, and the relaxation keeps the starting symmetry unless such an order lowers it. All this is at 0 K, for perfectly ordered crystals, without zero-point energy, spin–orbit coupling, a Hubbard U or long-range dispersion forces."}, "structure": {"cell": {"a": 8.828, "c": 6.435}, "sites": [["Lu", "4d", "1/3", "2/3", 0], ["Lu", "6g", 0.2366, 0, 0.25], ["Sn", "6g", 0.6046, 0, 0.25]], "relaxed_in": "revPBE", "starting_structure": "a calculated one from the Materials Project", "before_relaxation": {"space_group": "P6_3/mcm", "cell": {"a": 8.708, "c": 6.368}, "sites": [["Lu", "4d", "1/3", "2/3", 0], ["Lu", "6g", 0.2373, 0, 0.25], ["Sn", "6g", 0.6054, 0, 0.25]]}}, "values": {"volume_Å3_per_atom": 27.14, "density_g_per_cm3": 9.41, "formation_energy_eV_per_atom": -0.627, "band_gap_eV": 0.0, "magnetic_order": "none"}, "notes_on_the_results": {"notes": ["Relaxed Lu₅Sn₃: space group P6_3/mcm, 16 atoms in the primitive cell, 27.14 Å³ per atom, 9.41 g/cm³", "Neighbours: Lu1 has 6 Sn at 3.15 Å and 8 Lu (2 at 3.22 and 6 at 3.81 Å). Lu2 has 5 Sn (2 at 3.04, 1 at 3.25 and 2 at 3.51 Å) and 10 Lu (2 at 3.62, 4 at 3.81 and 4 at 3.84 Å). Sn has 9 Lu at 3.04 to 3.51 Å. The shortest Sn–Sn distance is 3.71 Å.", "Formation energy: −0.627 eV per atom, from hcp Lu (space group P6_3/mmc) and grey Sn (space group Fd-3m).", "Magnetism: no moments. No lower state came from starting with parallel or opposed spins.", "Band gap (revPBE): none, so it is a metal. The density of states at the Fermi level, averaged over about 0.1 eV, is 0.56 per eV per atom."]}, "run_times": {"this_calculation": ["revPBE single point, 10 runs (16 atoms): from 18 s (36 k-points, spin-polarised) to 50 s (288 k-points) on 4 vCPUs (AMD EPYC), summing to 5.6 min.", "revPBE single point, 2 runs (spin-polarised, light settings): 28 s (32 atoms, 48 k-points) and 61 s (16 atoms, 96 k-points) on 16 vCPUs.", "revPBE relaxation (16 atoms, 150 k-points, 6 steps): 24 s on 16 vCPUs (AMD EPYC).", "revPBE single point with band energies (16 atoms, 150 k-points, bands at 68 k-points): 17 s on 16 vCPUs (AMD EPYC).", "Together these used 57 vCPU-minutes."]}}